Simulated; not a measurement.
{"formula": "C6H11AlCl2O", "space_group": "P-1", "property": "refractive index and optical absorption", "method": {"name": "r²SCAN+rVV10 by independent particles, moved to HSE06's gap, without excitons, local fields, phonons or spin–orbit coupling", "program": "dft", "known_error": "In our tests on three crystals of molecules or rare-gas atoms the refractive index was 6 to 9% too high, partly because their relaxed cells are denser than the measured ones."}, "notes": ["The onsets rest on HSE06's gap, which is too narrow in such crystals, and leave out excitons, which lower a real edge and so take back much of that error, or reverse it. In our two tests, that gap lay 0.3 and 0.4 eV above the measured edge of absorption.", "The remaining notes are on the crystal's structure and ground state.", "In a crystal of molecules, the gap in r²SCAN+rVV10 was typically 35 to 45% narrower than by G₀W₀ in our tests."], "structure": {"cell": {"a": 6.497, "b": 8.473, "c": 8.672, "alpha": 100.66, "beta": 111.24, "gamma": 98.66}, "sites": [["Al", "2i", 0.1331, 0.1359, 0.1305], ["H", "2i", 0.0306, 0.6614, 0.4971], ["H", "2i", 0.0271, 0.7041, 0.2201], ["H", "2i", 0.107, 0.1773, 0.4822], ["H", "2i", 0.1629, 0.889, 0.3839], ["H", "2i", 0.1898, 0.0095, 0.7129], ["H", "2i", 0.3089, 0.5013, 0.7614], ["H", "2i", 0.3899, 0.4417, 0.5908], ["H", "2i", 0.3435, 0.6066, 0.1379], ["H", "2i", 0.3824, 0.332, 0.9934], ["H", "2i", 0.4797, 0.7906, 0.3009], ["H", "2i", 0.5191, 0.168, 0.9745], ["C", "2i", -0.0009, 0.8005, 0.3084], ["C", "2i", 0.0916, 0.2764, 0.5758], ["C", "2i", 0.1704, 0.1153, 0.7959], ["C", "2i", 0.3251, 0.3943, 0.6776], ["C", "2i", 0.4006, 0.2326, 0.9012], ["C", "2i", 0.4913, 0.308, 0.7845], ["O", "2i", 0.0836, 0.0466, 0.9103], ["Cl", "2i", 0.026, 0.3567, 0.1684], ["Cl", "2i", 0.4563, 0.1442, 0.3144]], "relaxed_in": "r²SCAN+rVV10", "starting_structure": "a measured one from the Crystallography Open Database"}, "values": {"refractive_index_at_long_wavelengths": 1.61, "electronic_permittivity": 2.58, "refractive_index_at_589_nm": 1.62, "refractive_index_at_589_nm_by_polarisation": {"at 49° from b": 1.61, "along c": 1.62, "at 41° from a": 1.63}, "birefringence_at_long_wavelengths": 0.018, "birefringence_at_589_nm": 0.02, "abbe_number": 63, "onset_of_direct_absorption_at_1_per_μm_eV": 7.6, "onset_above_band_gap_eV": 0.26, "onset_of_direct_absorption_at_10_per_μm_eV": 7.94, "direct_absorption_at_589_nm_per_μm": 0, "efficiency_of_an_ideal_solar_cell_0.5_μm_thick_by_direct_absorption_percent": 0.0}, "ground_state": {"method": "r²SCAN+rVV10", "program": "dft", "energy_above_hull_meV_per_atom": 59, "magnetic_order": "none"}, "notes_on_the_results": {"notes": ["Every transition is moved up by 0.96 eV, which makes the least direct gap 7.34 eV, as in HSE06. That is also its band gap. The calculated cell is nearly 2 copies of a smaller one, whose bands it folds together, so the least direct gap here may be an indirect gap of that smaller cell.", "The transition across r²SCAN+rVV10's least direct gap, at Γ in this cell's folded zone, is forbidden or nearly so: its Kane energy 2|p|²/m is under 0.01 eV. The first transition at that point whose mean Kane energy is 1 eV or more lies 1.07 eV higher.", "Some polarisation reaches 1 per μm at 7.56 eV, and at 7.80 eV all of them do, a spread of 0.24 eV. The first polarisation lies at 42° from c and the last at 16° from b, 72° apart.", "Up to 14 eV, the mean ε₂, smoothed by 0.1 eV, has a peak of 3.9 at 11.7 eV."]}, "run_times": {"this_property": ["HSE06 single point with band energies (42 atoms, 18 k-points, bands at 7 k-points): 14 s on 16 vCPUs (AMD EPYC).", "r²SCAN+rVV10 single point with independent-particle optics (42 atoms, 48 k-points, 24-point k-mesh for the optics, 167 bands, k·p interpolation between the k-points): 37 s on 16 vCPUs (Intel Xeon).", "r²SCAN+rVV10 single point with independent-particle optics (42 atoms, 48 k-points, 1 k-point for the optics, 74 empty bands): 40 s on 16 vCPUs (Intel Xeon).", "Together these used 24 vCPU-minutes."]}}